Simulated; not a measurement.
{"formula": "In3AlAs4", "space_group": "P-43m", "property": "surface energy and band edges", "of": {"face": "(1 0 0)", "termination": "half a plane of In, with 2 As at 1.56 Å beneath it as cut"}, "method": {"name": "r²SCAN+rVV10 on a slab, with HSE06 for the band edges that are marked so", "program": "dft", "known_error": "In our tests on ten faces, ionisation energies were on average 0.4 eV off in HSE06 and 0.8 in r²SCAN, and up to 1.1 and 1.7 too low (MgO), and seven faces' affinities 0.3 and 0.4 eV off on average, and up to 0.9 and 1.2; the surface energy is untested."}, "notes": ["The cut leaves half of one plane on each side, and a face that ends in a whole plane can have very different values.", "The cut breaks 11.2 In–As (2.63 Å) bonds per nm², for the two new faces together.", "The slab is bare and stoichiometric. A learned potential (PET-OMat) chose its cut and starting positions, from which r²SCAN+rVV10 relaxed it, with its middle held. A reconstruction may have been missed."], "caution": "Some of these results are doubtful; see the notes after them.", "structure": {"cell": {"a": 5.972}, "sites": [["In", "3c", 0, 0.5, 0.5], ["Al", "1a", 0, 0, 0], ["As", "4e", 0.2391, 0.2391, 0.2391]], "relaxed_in": "r²SCAN+rVV10", "starting_structure": "an ordered model of a disordered alloy, made by putting other elements into a structure from the Materials Project or the Crystallography Open Database and relaxing it with the learned potential PET-OMat", "slab": {"atoms": 32, "thickness_A": 23.9, "surface_cell": {"a": 5.97, "b": 5.97, "gamma": 90.0}}}, "values": {"surface_energy_J_per_m2": 0.92, "ionisation_energy_eV": 4.89, "electron_affinity_eV": 4.15, "ionisation_energy_hse06_eV": 5.0, "electron_affinity_hse06_eV": 3.96, "gap_at_face_eV": 0.75, "tensile_surface_stress_averaged_over_directions_N_per_m": 0.4, "outer_atoms_move_out_from_slab_middle_A": {"In": -1.2}}, "ground_state": {"method": "r²SCAN+rVV10", "program": "dft", "energy_above_hull_meV_per_atom": 8, "magnetic_order": "none"}, "notes_on_the_results": {"notes": ["Relaxing moves In atoms by up to 1.2 Å, so the values are of a face that has rearranged, and may no longer end as it was cut.", "The remaining notes are on the crystal's structure and ground state.", "At its size, the gap in r²SCAN+rVV10 is typically 20 to 40% too narrow, by our tests, and can be under half the real one."]}, "run_times": {"this_property": ["The learned potential PET-OMat, first guess at the structure, which DFT may not use (8 atoms): 8 s on 4 vCPUs (Intel Xeon).", "The learned potential PET-OMat, screening and relaxations of candidate slabs, 4 runs (at most 128 atoms): from 69 s (1 face) to 5.0 min (9 faces) on 16 vCPUs (AMD EPYC), summing to 9.0 min.", "r²SCAN+rVV10 single point, 22 runs: from 14 s (24 atoms, 25 k-points, cell with vacuum) to 7.8 min (96 atoms, 25 k-points, cell with vacuum) on 16 vCPUs (AMD EPYC), summing to 38 min.", "r²SCAN+rVV10 single point, 8 runs: from 10 s (8 atoms, 150 k-points) to 67 s (8 atoms, 931 k-points) on 4 vCPUs (AMD EPYC), summing to 3.9 min.", "r²SCAN+rVV10 relaxation in a fixed cell, 11 runs (cell with vacuum): from 12 s (32 atoms, 16 k-points, 2 steps) to 6.0 min (64 atoms, 4 k-points, 21 steps) on 16 vCPUs (AMD EPYC), summing to 24 min.", "r²SCAN+rVV10 single point with band energies, 5 runs (cell with vacuum): from 29 s (32 atoms, 25 k-points, bands at 20 k-points) to 9.6 min (96 atoms, 25 k-points, bands at 14 k-points) on 16 vCPUs (AMD EPYC), summing to 19 min.", "r²SCAN+rVV10 single point with band energies (8 atoms, 5×5×5 k-mesh, bands at 1 k-point): 7 s on 4 vCPUs (AMD EPYC).", "HSE06 single point (8 atoms, 5×5×5 k-mesh): 11 s on 16 vCPUs (AMD EPYC).", "HSE06 single point, 3 runs (cell with vacuum): from 4.6 min (24 atoms, 9 k-points) to 12 min (32 atoms, 6 k-points) on 16 vCPUs (AMD EPYC), summing to 23 min.", "HSE06 single point, 2 runs (64 atoms, 4 k-points, cell with vacuum): 66 min to 3.2 h each on 32 vCPUs.", "Together these used 169 vCPU-hours.", "These runs were for 6 cuts of its faces together."]}}